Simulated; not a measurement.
{"conductor": "Al3Sc (L12)", "boundary": "Σ5 (210)[001] symmetric tilt boundary", "disorientation_deg": 36.9, "guest": "F as an interstitial", "series": ["The resistance that guests add to the Σ5 (210)[001] symmetric tilt boundary of Al3Sc (L12)", "The resistance that F adds to conductors' grain boundaries"], "method": "Landauer transmission at zero bias between two semi-infinite perfect crystals, from plane-wave PAW DFT in our DFT code, in r²SCAN, PBEsol and LAK (the meta-GGA of Lebeda, Aschebrock and Kümmel), all on one structure. The junction's potential comes from a slab of 319 atoms, with about 15 Å or more of each crystal, k-points that span 38 Å or more, a Gaussian smearing of 0.1 eV and no search for lower electronic states. The program then solved that slab again with Fermi–Dirac occupations at 300 K, on k-points that it chose for an error of 1% in the resistance (192 inequivalent ones in r²SCAN, where the table of runs counts the first run's). Each crystal's potential comes from a bulk run of its own. The plane waves fade out smoothly around 570 eV in r²SCAN, 510 eV in PBEsol and 570 eV in LAK. The conductance per area, G, is averaged over the electrons' energies at 300 K, with the atoms at rest, and is summed over 371 inequivalent k-points in r²SCAN, which the program refined. With G₁ and G₂ the perfect crystals' ballistic conductances, the specific resistance is 1/G − (1/G₁ + 1/G₂)/2, a formula that takes the arriving electrons' directions to be randomised. 1 fΩ m² is 10⁻¹⁵ Ω m². Those sizes and methods are of the cell with 0.89 guests per nm². The clean boundary has the same cutoffs, in its own repeat.", "structure_found_by": "The clean boundary is flat, ordered and at 0 K. 1,721 trials on interatomic potentials, ranked by the learned potential PET-MAD, proposed its forms, at the crystal's own composition. r²SCAN relaxed the best in a periodic bicrystal, whose boundaries are about 13 Å apart, and this is the lowest that ended soundly, or the simplest that ties with it. It was then set between two perfect crystals at r²SCAN's lattice, which were held at the offset of that bicrystal's grains, and r²SCAN relaxed the 20 Å between them again, in a slab with about 7 Å or more of each. At 0.89 guests per nm², a learned potential proposed the guest's sites, r²SCAN relaxed 6 of them, and the lowest sound one was taken. Every cell was relaxed as a bicrystal with guests at one of its two boundaries, whose grains could part and slide, and then between perfect crystals as the clean one was. The guests are an ordered array, and not a random one. The dilute guest had no moment over 0.1 μB, so no cell has spin.", "tests": "On 15 ordered grain boundaries in 11 conductors, 25 Å of each crystal in the slab changed the resistance by at most 0.5%. Relaxing a region about 10 Å thicker around each of those boundaries changed its resistance by at most 2%. As a second code, SIESTA with TBtrans repeated 200 of our smaller ordered boundaries in PBEsol, on the same structures and by the same formula. Of those, 95 had a guest, and 183 were drawn at random. It gave no result on 2 more. Our DFT code's whole resistance differed from SIESTA's by a median 1.3%, and by at most 20%. In seven null tests, in which the guest was the host's own atom in a shaken supercell, the resistance came within 1.5% of the clean boundary's, and our margin for a real change is twice that. Without the refined run, what the guests add in the main method moved by a median 0.2% of the clean boundary's resistance, and by at most 3%, in 51 cells of 19 cases. A null test at copper's coherent twin was then 3.6% off, so without that run the margin is 7% at a boundary that reflects under a tenth.", "lab_check": "We found no usable measurement of what a known amount of an impurity adds to a boundary's resistance. On elemental metals' clean boundaries this method missed its lab check, as in earlier studies, since real polycrystals resisted up to several times as much.", "the_dilute_site": {"about": "In r²SCAN, PBEsol and RPBE, on r²SCAN's structures, scaled to each method's lattice, at a fixed length and at 0 K. A negative energy favours the boundary over the guest's lowest such site in the bulk. In 20 tests, twice the area moved such an energy by about 0.04 eV on average (3 to 6% of the mean size), and by 0.2 eV at most. The lab check above isn't of these energies.", "sort": "an added atom", "distance_from_the_boundary's_plane_A": 1.31, "segregation_energy_eV": {"r²SCAN": -1.07, "PBEsol": -1.13, "RPBE": -1.07}}, "by_coverage": [{"guests_per_nm2": 0.89, "guests'_spacing_along_their_rows_and_between_those_A": [9.1, 12.3], "results": {"r²SCAN": {"specific_resistance_fOhm_m2": 1.8, "conductance_per_fOhm_m2": 0.2825, "perfect_crystal's_ballistic_conductance_per_fOhm_m2": 0.576, "percent_of_channels_reflected": 50.9, "program's_estimate_of_the_k_sum's_error_in_the_conductance_percent": 0.9}, "PBEsol": {"specific_resistance_fOhm_m2": 1.74, "conductance_per_fOhm_m2": 0.2881, "perfect_crystal's_ballistic_conductance_per_fOhm_m2": 0.579, "percent_of_channels_reflected": 50.2, "program's_estimate_of_the_k_sum's_error_in_the_conductance_percent": 0.9}, "LAK": {"specific_resistance_fOhm_m2": 1.84, "conductance_per_fOhm_m2": 0.2792, "perfect_crystal's_ballistic_conductance_per_fOhm_m2": 0.575, "percent_of_channels_reflected": 51.4, "program's_estimate_of_the_k_sum's_error_in_the_conductance_percent": 0.9}}, "clean_boundary's_specific_resistance_fOhm_m2": {"r²SCAN": 1.54, "PBEsol": 1.48, "LAK": 1.57}, "added_resistance_fOhm_m2": {"r²SCAN": 0.26, "PBEsol": 0.26, "LAK": 0.27}, "added_as_percent_of_the_clean": {"r²SCAN": 17, "PBEsol": 18, "LAK": 17}, "agreement": "All 3 methods with a value have it raise the resistance, by 17% to 18%.", "in_r²SCAN": {"guest's_neighbours_within_1.25_times_its_shortest_bonds_A": {"Al": [1.88, 1.97], "Sc": [2.24]}, "widening_over_the_clean_boundary_A": 0.04, "grains'_slide_from_the_start_A": 0.1, "largest_change_in_a_distance_under_3.5_A_from_the_start_A": 0.06, "guest's_Bader_charge_e": "left out, as the program doubted its basins"}}], "the_boundary": {"about": "In r²SCAN, for the clean boundary in the periodic bicrystal. A bond joins unlike atoms within 3.61 Å. An atom is disturbed if its neighbours lie, as a root mean square, over a tenth of the shortest bond from their places in either grain.", "lattice_constants_A": [4.087, 4.087, 4.087], "energy_J_m2": 0.9, "excess_volume_A3_per_A2": 0.41, "repeat's_area_A2": 37.3, "the_boundary's_plane_is": "a glide plane", "disturbed_atoms_per_nm2": 26.8, "net_bonds_missing_per_nm2": 0.0, "shortest_distances_A": {"bicrystal": {"Al–Al": 2.56, "Al–Sc": 2.85, "Sc–Sc": 4.0}, "bulk": {"Al–Al": 2.89, "Al–Sc": 2.89, "Sc–Sc": 4.09}}}, "structure_at_0.89_guests_per_nm2": {"guest's_place_among_the_atoms_between_counted_from_0": 54, "repeat_in_the_plane_A": [[12.2598, 0.0, 0.0], [0.0, 9.1379, 0.0]], "lower_crystal": {"fills_the_heights_below_A": 3.397, "vectors_A": [[4.0866, 0.0, 0.0], [0.0, 9.1379, 0.0], [0.0, -3.6552, 1.8276]], "atoms_A": [["Sc", 0.001, 1.378, 4.768], ["Al", 2.045, -0.449, 5.682], ["Al", 2.045, 2.292, 6.596], ["Al", 0.001, 0.464, 7.51]]}, "atoms_between_A": [["Al", 0.002, 7.77, 3.858], ["Al", 4.086, 7.774, 3.858], ["Al", 8.177, 7.772, 3.855], ["Al", 2.045, 3.209, 3.868], ["Al", 6.13, 3.21, 3.866], ["Al", 10.22, 3.209, 3.864], ["Al", 2.044, 5.942, 4.777], ["Al", 6.13, 5.945, 4.77], ["Al", 10.221, 5.941, 4.772], ["Sc", 0.004, 1.381, 4.774], ["Sc", 4.083, 1.384, 4.777], ["Sc", 8.176, 1.385, 4.766], ["Al", 0.001, 4.118, 5.695], ["Al", 4.086, 4.126, 5.694], ["Al", 8.177, 4.122, 5.691], ["Al", 2.041, 8.686, 5.677], ["Al", 6.13, 8.689, 5.671], ["Al", 10.223, 8.684, 5.673], ["Al", 10.22, 2.3, 6.595], ["Sc", 8.18, 6.853, 6.598], ["Al", 6.131, 2.306, 6.596], ["Sc", 4.083, 6.86, 6.603], ["Sc", 0.003, 6.848, 6.612], ["Al", 2.044, 2.297, 6.613], ["Al", 8.176, 0.465, 7.487], ["Al", 0.01, 0.455, 7.531], ["Al", 4.073, 0.474, 7.531], ["Al", 6.133, 5.037, 7.526], ["Al", 10.22, 5.027, 7.531], ["Al", 2.041, 5.028, 7.535], ["Al", 6.119, 7.801, 8.372], ["Al", 10.228, 7.792, 8.391], ["Al", 2.037, 7.796, 8.416], ["Sc", -0.011, 3.18, 8.43], ["Sc", 8.183, 3.193, 8.436], ["Sc", 4.092, 3.208, 8.442], ["Al", 6.129, 1.385, 9.329], ["Al", 10.227, 1.364, 9.331], ["Al", 8.182, 5.918, 9.352], ["Al", 4.098, 5.933, 9.36], ["Al", -0.003, 5.895, 9.396], ["Al", 2.032, 1.419, 9.406], ["Sc", 8.16, 8.682, 10.183], ["Sc", 4.056, 8.686, 10.275], ["Al", 6.159, 4.146, 10.308], ["Sc", 0.035, 8.689, 10.308], ["Al", 2.058, 4.15, 10.329], ["Al", 10.225, 4.107, 10.356], ["Al", 6.16, 6.838, 10.917], ["Al", 2.035, 6.764, 10.928], ["Al", 10.185, 6.826, 10.943], ["Al", 4.172, 2.323, 11.185], ["Al", 8.174, 2.268, 11.207], ["Al", 12.127, 2.228, 11.301], ["F", 0.997, 3.604, 11.898], ["Al", 6.127, 0.501, 11.955], ["Al", 10.154, 0.478, 11.956], ["Al", 2.085, 0.741, 12.174], ["Sc", 4.175, 5.451, 12.342], ["Sc", 8.143, 5.281, 12.35], ["Sc", 12.155, 5.478, 12.453], ["Al", 6.294, 3.005, 12.914], ["Al", 10.087, 2.976, 12.996], ["Al", 2.003, 7.519, 13.386], ["Al", 6.136, 7.491, 13.43], ["Al", 10.107, 7.51, 13.446], ["Al", 3.66, 3.041, 13.587], ["Sc", 8.118, 0.531, 14.093], ["Sc", 12.131, 0.39, 14.115], ["Sc", 4.085, 0.333, 14.197], ["Al", 2.006, 4.936, 14.418], ["Al", 10.149, 5.037, 14.494], ["Al", 6.049, 4.986, 14.501], ["Al", 12.201, 6.742, 15.155], ["Al", 4.024, 6.736, 15.175], ["Al", 8.109, 6.744, 15.178], ["Al", 1.925, 2.101, 15.278], ["Al", 6.017, 2.125, 15.402], ["Al", 10.155, 2.085, 15.45], ["Al", 1.979, 8.563, 16.08], ["Al", 10.142, 8.548, 16.082], ["Al", 6.086, 8.559, 16.1], ["Sc", 8.102, 3.971, 16.161], ["Sc", 12.196, 3.994, 16.164], ["Sc", 4.002, 3.999, 16.237], ["Al", 12.199, 1.226, 17.02], ["Al", 8.099, 1.227, 17.033], ["Al", 3.992, 1.222, 17.052], ["Al", 1.976, 5.821, 17.064], ["Al", 10.144, 5.815, 17.096], ["Al", 6.072, 5.817, 17.104], ["Sc", 12.197, 7.636, 17.941], ["Sc", 4.022, 7.636, 17.96], ["Sc", 8.105, 7.638, 17.969], ["Al", 1.965, 3.055, 17.985], ["Al", 10.148, 3.078, 18.008], ["Al", 6.064, 3.069, 18.016], ["Al", 10.151, 0.331, 18.86], ["Al", 6.058, 0.329, 18.878], ["Al", 1.975, 0.321, 18.879], ["Al", 12.198, 4.899, 18.897], ["Al", 8.107, 4.895, 18.898], ["Al", 4.007, 4.903, 18.917], ["Sc", 12.192, 2.146, 19.798], ["Al", 10.152, 6.738, 19.807], ["Sc", 8.106, 2.147, 19.806], ["Sc", 4.014, 2.148, 19.808], ["Al", 1.974, 6.738, 19.81], ["Al", 6.061, 6.738, 19.815], ["Al", 4.018, 8.553, 20.715], ["Al", 12.191, 8.554, 20.708], ["Al", 8.106, 8.555, 20.712], ["Al", 1.971, 3.977, 20.735], ["Al", 10.15, 3.978, 20.733], ["Al", 6.062, 3.977, 20.739], ["Al", 1.973, 1.237, 21.636], ["Al", 10.149, 1.237, 21.633], ["Al", 6.061, 1.236, 21.638], ["Sc", 4.016, 5.814, 21.641], ["Sc", 12.191, 5.814, 21.636], ["Sc", 8.107, 5.814, 21.635], ["Al", 4.018, 3.063, 22.553], ["Al", 12.19, 3.064, 22.551], ["Al", 8.103, 3.064, 22.551], ["Al", 1.974, 7.638, 22.542], ["Al", 10.149, 7.638, 22.543], ["Al", 6.062, 7.638, 22.546]], "upper_crystal": {"fills_the_heights_above_A": 23.011, "vectors_A": [[-4.0866, 0.0, 0.0], [0.0, -9.1379, 0.0], [0.0, 3.6552, 1.8276]], "atoms_A": [["Sc", 4.018, 7.634, 17.985], ["Al", 1.975, 9.462, 18.898], ["Al", 1.975, 6.72, 19.812], ["Al", 4.018, 8.548, 20.726]]}}, "run_times": ["r²SCAN relaxation between two leads, in our DFT code, 2 runs (74 to 223 atoms): 8 to 20 s each on one H200.", "r²SCAN relaxation of a bicrystal and its third vector, in our DFT code, 2 runs (168 to 169 atoms): 11 to 14 s each on one H200.", "r²SCAN transmission in our DFT code, 2 runs (106 to 319 atoms): 109 to 4,485 s each on one H200.", "PBEsol transmission in our DFT code, 2 runs (106 to 319 atoms): 109 to 2,510 s each on one H200.", "LAK transmission in our DFT code, 2 runs (106 to 319 atoms): 120 to 5,040 s each on one H200."]}